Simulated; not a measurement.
{"formula": "Cs2Rb2RuO4", "space_group": "C2/m", "property": "electric field gradients and quadrupole couplings", "method": {"name": "r²SCAN", "program": "dft", "known_error": "In our tests on 74 crystals, none a known magnet or with a U, 83 quadrupole couplings lay typically 10% from the measured ones, but small ones can be far off, and in four salts with nearly degenerate d orbitals Fe's Mössbauer splittings were mostly 1.6 to 3 times too large."}, "notes": ["The gradients are for atoms at rest. Vzz is the tensor's principal value of largest size. A coupling is the size of eQVzz/h, for the isotope's tabulated quadrupole moment Q (Stone, IAEA, INDC(NDS)-0833, 2021).", "The gradients are those of the magnetic state, whose order, uneven filling of the orbitals or slight distortion can give a site a gradient or an asymmetry that the structure's symmetry forbids. Where it makes a site's atoms differ, the largest is given. An NQR line leaves out the hyperfine field of that order, which would split it.", "The remaining notes are on the crystal's structure and ground state.", "r²SCAN can choose the wrong magnetic order, or give one to a crystal that really has none."], "caution": "Some of these results are doubtful; see the notes after them.", "values": {"sites": {"Cs": {"Vzz_1e21_V_per_m2": 15.7, "asymmetry": 0.45, "isotope": "133Cs", "quadrupole_coupling_size_MHz": 1.3, "highest_NQR_line_MHz": 0.273}, "Rb": {"Vzz_1e21_V_per_m2": 7.78, "asymmetry": 0.9, "Vzz_axis": "at 77° to its shortest bond (to O)", "isotope": "87Rb", "quadrupole_coupling_size_MHz": 25.1, "highest_NQR_line_MHz": 14.2}, "Ru": {"Vzz_1e21_V_per_m2": 0.78, "asymmetry": 0.32, "isotope": "101Ru", "quadrupole_coupling_size_MHz": 8.63, "highest_NQR_line_MHz": 2.54}, "O": {"Vzz_1e21_V_per_m2": -1.92, "asymmetry": 0.23, "isotope": "17O", "quadrupole_coupling_size_MHz": 1.19, "highest_NQR_line_MHz": 0.353}}}, "structure": {"cell": {"a": 10.292, "b": 6.605, "c": 6.384, "beta": 109.37}, "sites": [["Cs", "4i", 0.3848, 0, 0.1671], ["Rb", "4i", 0.1919, 0, 0.5867], ["Ru", "2a", 0, 0, 0], ["O", "8j", 0.1077, 0.2026, 0.1895]], "relaxed_in": "r²SCAN", "starting_structure": "a calculated one, made by putting other elements into a structure from the Materials Project or the Crystallography Open Database and relaxing it with the learned potential PET-OMat"}, "ground_state": {"method": "r²SCAN", "program": "dft", "energy_above_hull_meV_per_atom": 0, "magnetic_order": "antiferromagnetic", "kind_of_order_is_decided_in_this_method": false}, "notes_on_the_results": {"notes": ["Where the asymmetry is near 1, Vzz's sign and axis say little.", "The remaining notes are on the crystal's structure and ground state.", "The magnetic order is undecided, since the lowest states are too close to rank with confidence.", "The gap depends on the order: in r²SCAN and on the same k-points, another state, with a net moment of 2.0 μB per formula unit, has a gap that is 0.11 eV narrower.", "Without a U, the gap in r²SCAN of a compound with moments on an open d shell can be several times too narrow.", "The ground state leaves out spin–orbit coupling, which is strong on Ru, and can change or remove the moments, and with them the order and any gap."]}, "run_times": {"this_property": ["r²SCAN single point with electric field gradients (18 atoms, 90 k-points, spin-polarised): 52 s on 16 vCPUs (Intel Xeon)."]}}